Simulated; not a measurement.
{"material": "amorphous SiO₂/largely crystalline HfO₂ with an oxide layer of 75% Pm and 25% Ce", "family": "dipole layers between amorphous silica and largely crystalline hafnia", "design": {"dopant": "Ce", "codopant": "Pm", "share": 75}, "added_cations_1e14_per_cm2": {"Ce": 1.81, "Pm": 5.44}, "method": "Learned potentials made this structure. NEP89 quenched the two films, and PET-MAD relaxed them, and then, with every mass set to 25 u, melted the middle of the stack at 5000 K, held it at 3200 K for 4.5 ps, cooled it to 1400 K in 9 ps and then to 100 K, and relaxed it. r²SCAN in our DFT code at 500 eV (PAW, Γ point, dipole correction) then relaxed it for up to 12 steps, towards 0.12 eV/Å. Atoms tagged 0 stayed where the potentials put them, and those tagged 2 moved as one body. The undoped stacks' and crystalline oxides' values were calculated beforehand in our DFT code, with the same PAW files. A threshold shift is the vacuum step of a blank, which is the same stack with a layer of HfO₂, less this stack's. The learned potential is poor for open 4f shells, so it melted La in place of Pm, and only the DFT relaxation tells the two apart. There Pm is trivalent, with its 4f electrons held in the core, so their levels are left out of the gap.", "check_against_measurements": "This method missed its check: for six elements, differences between mean shifts were 0.32 V off, where 0.25 was allowed and predicting no change gives 0.44. That supports a large change's direction, and not its size. The other quantities are unchecked. No measured shift was compared for Ce. No measured shift was compared for Pm.", "limits": "There is no silicon channel, gate metal or fixed charge, and the layer was put at the interface by hand. The potentials have no explicit long-range electrostatics. PET-MAD's energies favour large dipoles more than r²SCAN's do, so it probably exaggerates differences between layers. The slab's free faces can set its gap. The melt's height is fixed by an assumed volume for each oxide, which the added thickness mostly repeats.", "note": "This is one small glass. Its step scatters from glass to glass by 0.6 to 1.2 V, depending on the layer, so only the mean of many is a prediction. A state's shares are as our DFT code divides it among the atoms, and another division would give other shares.", "caution": "Some of these results are doubtful; see the notes after them.", "zero_of_the_shifts": "The blank only adds HfO₂ to HfO₂, which should shift nothing, yet its vacuum step lies 0.26 ± 0.05 V from that of the stack with no layer, for an unknown cause. So the zero of these shifts is unsure by about that much, and those from the blank were mostly more negative than the measured ones.", "threshold_shift_of_all_cells_V": {"mean": -0.546, "standard_error": 0.064, "cells": 127, "mean_from_the_stack_with_no_layer": -0.279}, "r2SCAN": {"vacuum_step_hafnia_less_silica_eV": -0.657, "slab_gap_eV": 1.554, "highest_filled_state_shares": {"Si": 0.0, "O": 0.95, "Hf": 0.04, "Pm": 0.0, "Ce": 0.0}, "lowest_empty_state_shares": {"Si": 0.0, "O": 0.04, "Hf": 0.0, "Pm": 0.0, "Ce": 0.95}, "threshold_shift_V": 0.036, "largest_force_left_eV_per_angstrom": 0.642, "dopants": {"Ce": {"effective_coordination_number": 4.0, "oxygen_bond_angstrom": 2.144, "share_of_its_oxygens_on_Si": 0.78, "share_of_its_oxygens_on_Hf": 0.22}, "Pm": {"effective_coordination_number": 5.47, "oxygen_bond_angstrom": 2.356, "share_of_its_oxygens_on_Si": 0.58, "share_of_its_oxygens_on_Hf": 0.35}}, "Si_O_Si_bridges": 39, "oxygens_on_one_Si": 18, "O_O_bonds": 0}, "structure_from_the_learned_potentials": {"cell_angstrom": [10.5, 10.5, 30.0], "elements": "Si O O Si Si O O O O Si O O O Si O Si O Si O O O O Si O Si Si Si Si O O Si O O O Si Si Si Si O O O O Si O O O Si O O O O O O O O Si O O O O O O O O O Si O Si O Si O Si O O O Hf O O Hf O Hf Hf Hf O O Hf Hf O Hf O O O Hf O Hf O O O O O Hf Hf O O Hf O Hf O O O O O O Hf Hf O O Hf O O O O O Hf O Hf O O O Hf O Hf O O O Hf Hf O O Hf O O O O Pm Pm Pm O O O O O Ce O O O O O Ce Pm Pm O O O Pm", "tags": "011110101110101011011100011100110011010010000101001111111101111000100001212211212121211222211211112122212211112111122122121122222212211212112121111111111111111111111", "positions_angstrom": [[6.169, 8.598, 8.734], [4.132, 2.638, 14.388], [9.436, 3.071, 10.05], [9.641, 9.974, 11.192], [8.825, 3.155, 11.59], [3.147, 6.063, 6.975], [10.04, 8.625, 10.335], [7.966, 6.501, 6.232], [5.639, 8.263, 10.209], [3.199, 1.531, 13.741], [2.357, 6.416, 16.148], [3.481, 0.656, 8.395], [7.543, 2.257, 11.974], [1.668, 5.991, 7.665], [3.42, 0.308, 14.851], [1.436, 3.488, 6.366], [1.979, 1.036, 20.752], [2.689, 9.377, 15.258], [7.749, 8.847, 8.926], [8.452, 4.628, 12.116], [5.162, 1.14, 10.404], [3.48, 7.476, 11.063], [9.06, 3.06, 6.712], [9.16, 4.525, 7.356], [2.323, 1.757, 8.583], [1.86, 5.434, 12.883], [0.222, 1.316, 13.109], [2.246, 6.521, 10.737], [2.502, 4.258, 5.353], [5.231, 5.897, 5.575], [8.757, 7.818, 9.662], [2.051, 3.909, 16.01], [0.892, 1.212, 9.104], [1.892, 6.64, 9.145], [5.051, 7.482, 11.488], [6.759, 10.41, 16.061], [6.396, 6.218, 6.719], [3.098, 5.096, 15.603], [6.425, 4.864, 7.656], [9.197, 1.808, 7.745], [7.468, 6.194, 18.594], [5.918, 7.503, 7.575], [6.14, 3.351, 7.079], [2.119, 2.193, 7.03], [5.834, 2.175, 8.149], [2.965, 2.592, 9.859], [3.899, 4.96, 6.002], [9.77, 1.035, 14.388], [10.445, 3.09, 5.771], [4.702, 3.563, 6.33], [4.484, 4.601, 16.281], [3.545, 1.119, 12.217], [1.242, 6.872, 12.069], [0.532, 4.994, 13.641], [2.411, 4.997, 11.376], [4.041, 2.191, 11.045], [10.114, 2.653, 12.457], [9.126, 0.552, 10.092], [7.493, 2.953, 6.197], [9.177, 4.837, 16.947], [8.567, 6.38, 14.348], [8.112, 7.024, 10.89], [4.74, 3.416, 11.715], [9.209, 6.753, 8.563], [0.376, 6.528, 6.745], [5.028, 0.92, 8.813], [8.489, 9.587, 12.247], [9.854, 1.72, 9.228], [5.696, 10.062, 8.313], [9.309, 6.097, 7.115], [1.32, 4.409, 7.726], [5.346, 7.996, 14.435], [7.277, 10.176, 22.829], [5.566, 0.042, 17.146], [2.023, 2.44, 24.595], [5.527, 3.812, 23.119], [0.308, 3.522, 19.012], [3.645, 0.843, 18.842], [3.779, 6.395, 24.222], [3.836, 8.296, 14.946], [2.027, 3.81, 23.122], [5.494, 10.11, 19.219], [9.026, 9.062, 23.122], [3.474, 3.434, 18.866], [5.53, 5.25, 24.646], [8.854, 10.157, 19.358], [0.268, 7.37, 20.57], [7.276, 7.65, 22.638], [0.279, 6.397, 24.222], [0.274, 7.649, 22.638], [9.027, 7.691, 24.595], [7.267, 0.817, 19.065], [2.052, 10.072, 19.371], [5.529, 0.0, 24.645], [1.976, 4.786, 19.446], [5.517, 6.324, 20.448], [9.032, 3.544, 20.936], [3.359, 6.168, 18.83], [2.024, 7.69, 24.597], [9.065, 8.803, 20.905], [2.026, 9.061, 23.123], [7.279, 6.397, 24.221], [3.772, 7.649, 22.639], [5.464, 3.511, 20.897], [0.277, 1.147, 24.22], [0.277, 10.174, 22.832], [0.197, 2.137, 20.517], [0.478, 6.086, 18.739], [2.011, 8.821, 20.998], [9.063, 6.25, 20.533], [0.273, 2.398, 22.636], [5.561, 8.798, 20.965], [0.162, 0.595, 18.935], [1.231, 7.422, 17.359], [9.021, 4.751, 19.007], [9.027, 10.5, 24.645], [3.77, 2.398, 22.636], [7.25, 7.384, 20.426], [0.279, 4.926, 22.832], [2.028, 10.499, 24.646], [2.029, 3.535, 21.03], [5.524, 2.442, 24.591], [1.955, 6.24, 20.902], [3.78, 7.399, 20.509], [2.03, 5.249, 24.647], [3.777, 1.148, 24.22], [9.024, 2.442, 24.591], [3.777, 4.925, 22.832], [5.525, 7.691, 24.594], [9.027, 3.812, 23.12], [0.53, 8.626, 18.946], [7.278, 1.148, 24.218], [3.776, 10.174, 22.832], [1.622, 1.895, 13.71], [7.224, 8.784, 18.969], [5.526, 9.062, 23.121], [3.763, 2.194, 20.521], [7.272, 2.401, 22.635], [2.2, 9.31, 16.872], [7.22, 2.28, 20.509], [9.028, 5.25, 24.645], [8.988, 1.027, 20.826], [7.278, 4.927, 22.83], [10.145, 7.925, 16.406], [6.654, 0.362, 12.713], [5.829, 4.437, 13.341], [5.436, 4.885, 18.601], [5.851, 6.54, 14.798], [7.406, 3.525, 18.916], [6.772, 1.039, 14.922], [5.583, 6.059, 11.882], [1.059, 1.506, 16.478], [9.324, 6.59, 12.571], [1.266, 9.385, 14.536], [0.39, 0.134, 12.016], [5.428, 1.016, 20.681], [3.138, 5.335, 13.921], [6.456, 8.988, 15.168], [10.447, 10.328, 16.108], [3.465, 2.104, 16.745], [10.383, 3.545, 15.49], [3.769, 8.844, 19.107], [5.33, 8.47, 12.824], [8.244, 10.071, 16.738], [7.964, 7.075, 16.412]]}, "structure_after_r2SCAN": {"cell_angstrom": [10.5, 10.5, 30.0], "elements": "Si O O Si Si O O O O Si O O O Si O Si O Si O O O O Si O Si Si Si Si O O Si O O O Si Si Si Si O O O O Si O O O Si O O O O O O O O Si O O O O O O O O O Si O Si O Si O Si O O O Hf O O Hf O Hf Hf Hf O O Hf Hf O Hf O O O Hf O Hf O O O O O Hf Hf O O Hf O Hf O O O O O O Hf Hf O O Hf O O O O O Hf O Hf O O O Hf O Hf O O O Hf Hf O O Hf O O O O Pm Pm Pm O O O O O Ce O O O O O Ce Pm Pm O O O Pm", "tags": "011110101110101011011100011100110011010010000101001111111101111000100001212211212121211222211211112122212211112111122122121122222212211212112121111111111111111111111", "positions_angstrom": [[6.169, 8.598, 8.734], [3.844, 2.806, 14.405], [9.494, 3.131, 9.89], [9.545, 10.036, 11.182], [8.785, 3.291, 11.352], [3.147, 6.063, 6.975], [10.014, 8.737, 10.292], [7.966, 6.501, 6.232], [5.528, 8.292, 10.182], [2.984, 1.682, 13.689], [1.887, 6.799, 15.989], [3.481, 0.656, 8.395], [7.578, 2.335, 11.756], [1.668, 5.991, 7.665], [2.937, 0.533, 14.875], [1.436, 3.488, 6.366], [1.328, 1.134, 20.367], [2.21, 9.581, 15.168], [7.749, 8.847, 8.926], [8.43, 4.823, 11.588], [5.118, 1.187, 10.417], [3.345, 7.438, 11.144], [9.06, 3.06, 6.712], [9.16, 4.525, 7.356], [2.323, 1.757, 8.583], [1.412, 5.577, 12.848], [0.043, 1.593, 12.98], [2.069, 6.548, 10.763], [2.502, 4.258, 5.353], [5.231, 5.897, 5.575], [8.788, 7.855, 9.646], [1.474, 4.294, 16.128], [0.892, 1.212, 9.104], [1.892, 6.64, 9.145], [4.927, 7.574, 11.496], [6.341, 10.556, 15.871], [6.396, 6.218, 6.719], [2.568, 5.402, 15.611], [6.425, 4.864, 7.656], [9.197, 1.808, 7.745], [6.784, 6.261, 18.269], [5.918, 7.503, 7.575], [6.14, 3.351, 7.079], [2.119, 2.193, 7.03], [5.834, 2.175, 8.149], [2.973, 2.644, 9.825], [3.899, 4.96, 6.002], [9.478, 1.414, 14.202], [10.445, 3.09, 5.771], [4.702, 3.563, 6.33], [3.984, 4.838, 16.167], [3.448, 1.213, 12.216], [0.937, 6.956, 11.96], [0.071, 5.238, 13.666], [2.111, 5.02, 11.437], [4.005, 2.281, 11.055], [10.056, 2.958, 12.31], [9.048, 0.596, 10.053], [7.493, 2.953, 6.197], [8.591, 4.906, 16.716], [7.564, 5.433, 14.189], [8.055, 7.16, 10.875], [4.719, 3.464, 11.78], [9.209, 6.753, 8.563], [0.376, 6.528, 6.745], [5.028, 0.92, 8.813], [8.35, 9.682, 12.198], [9.854, 1.72, 9.228], [5.696, 10.062, 8.313], [9.309, 6.097, 7.115], [1.32, 4.409, 7.726], [4.942, 8.257, 14.37], [6.605, 10.297, 22.474], [5.068, 0.257, 16.838], [1.351, 2.562, 24.24], [4.855, 3.933, 22.764], [-0.358, 3.657, 18.687], [3.011, 0.95, 18.466], [3.107, 6.517, 23.867], [3.436, 8.604, 14.823], [1.355, 3.932, 22.766], [4.848, 10.228, 18.877], [8.354, 9.183, 22.767], [2.866, 3.541, 18.577], [4.858, 5.371, 24.29], [8.221, 10.264, 18.959], [-0.393, 7.51, 20.207], [6.603, 7.771, 22.283], [-0.393, 6.518, 23.867], [-0.398, 7.77, 22.282], [8.355, 7.813, 24.24], [6.602, 0.896, 18.808], [1.411, 10.176, 18.968], [4.856, 0.122, 24.29], [1.334, 4.913, 19.073], [4.902, 6.46, 20.209], [8.367, 3.661, 20.6], [2.827, 6.21, 18.598], [1.352, 7.812, 24.242], [8.399, 8.922, 20.547], [1.354, 9.182, 22.768], [6.606, 6.518, 23.866], [3.1, 7.77, 22.284], [4.81, 3.628, 20.563], [-0.395, 1.269, 23.864], [-0.395, 10.296, 22.476], [-0.436, 2.245, 20.161], [-0.148, 6.241, 18.356], [1.3, 8.93, 20.599], [8.42, 6.37, 20.192], [-0.399, 2.52, 22.28], [4.931, 8.931, 20.61], [-0.464, 0.739, 18.526], [0.393, 7.584, 16.952], [8.346, 4.828, 18.758], [8.355, 10.621, 24.29], [3.098, 2.52, 22.281], [6.608, 7.535, 20.08], [-0.394, 5.047, 22.477], [1.356, 10.62, 24.291], [1.36, 3.653, 20.667], [4.852, 2.563, 24.236], [1.266, 6.352, 20.54], [3.132, 7.501, 20.171], [1.358, 5.37, 24.292], [3.105, 1.269, 23.865], [8.352, 2.563, 24.236], [3.105, 5.046, 22.477], [4.852, 7.812, 24.238], [8.355, 3.934, 22.764], [-0.253, 8.779, 18.517], [6.606, 1.269, 23.863], [3.104, 10.296, 22.477], [1.44, 2.147, 13.586], [6.581, 8.886, 18.587], [4.854, 9.184, 22.766], [3.096, 2.28, 20.194], [6.6, 2.522, 22.28], [1.55, 9.511, 16.723], [6.57, 2.354, 20.194], [8.356, 5.372, 24.29], [8.381, 1.144, 20.452], [6.606, 5.049, 22.474], [9.342, 7.878, 15.85], [6.564, 0.531, 12.416], [5.221, 4.687, 13.613], [4.811, 4.953, 18.527], [5.281, 6.756, 14.764], [6.748, 3.597, 18.598], [6.405, 1.013, 14.584], [5.552, 6.233, 12.037], [0.572, 1.796, 16.278], [8.655, 6.475, 12.709], [0.81, 9.563, 14.396], [0.228, 0.34, 11.982], [4.75, 1.122, 20.36], [2.665, 5.471, 13.925], [6.154, 9.023, 15.193], [9.952, 10.612, 15.894], [2.848, 2.369, 16.571], [9.9, 3.74, 15.337], [3.135, 8.947, 18.78], [5.106, 8.692, 12.768], [7.822, 10.452, 16.638], [7.314, 6.85, 16.117]]}, "notes_on_the_results": {"known_limit": "Where our DFT code holds a lanthanide's 4f shell in the core, it uses pslibrary's PAW files with an added f projector. That projector was set by agreement with VASP, so a repeat in VASP isn't wholly independent. "}, "run_times": ["melt and quench of 2 cells with the learned potential PET-MAD, 64 runs (165 atoms): 2,588 to 6,067 s each on 4 vCPUs (AMD EPYC, Intel Xeon).", "r²SCAN relaxation in our DFT code, 128 runs (165 atoms): 529 to 2,604 s each on 16 vCPUs (AMD EPYC, Intel Xeon).", "HSE06 single point in our DFT code, 4 runs (165 atoms): 817 to 1,322 s each on 16 vCPUs (AMD EPYC, Intel Xeon)."]}